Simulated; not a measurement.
{"formula": "Au3NbTe4", "space_group": "P-43m", "property": "refractive index and optical absorption", "method": {"name": "r²SCAN+rVV10 by independent particles, moved to HSE06's gap, without excitons, local fields, phonons or spin–orbit coupling", "program": "dft", "known_error": "In our tests on 54 crystals with direct gaps over 1.2 eV, it missed the refractive index measured below the gap by 3% on average, while Abbe numbers were about a quarter too high, and absorption near the edge was often only half the measured."}, "notes": ["If p, d or f levels of Au and Te form a band edge, spin–orbit coupling mixes them, which can brighten a weak or forbidden transition, though not one that parity forbids.", "The onsets share the error of HSE06's gap. In our tests on 150 semiconductors to which it gave 1 to 4 eV, HSE06 missed the measured gap by 0.3 eV on average, and was up to about 1 eV too narrow in ionic ones.", "Coordinates of k are in the reciprocal axes of the conventional cell.", "The remaining notes are on the crystal's structure and ground state.", "Without spin–orbit coupling, a narrow gap in r²SCAN+rVV10 of a compound of Sb, Te, Hg or Tl can be too wide as well as too narrow."], "caution": "Some of these results are doubtful; see the notes after them.", "values": {"refractive_index_at_long_wavelengths": 3.28, "electronic_permittivity": 10.8, "refractive_index_at_589_nm": 4.49, "abbe_number": null, "onset_of_direct_absorption_at_1_per_μm_eV": 1.94, "onset_above_band_gap_eV": 0.36, "onset_of_direct_absorption_at_10_per_μm_eV": 2.02, "direct_absorption_at_589_nm_per_μm": 24, "efficiency_of_an_ideal_solar_cell_0.5_μm_thick_by_direct_absorption_percent": 19.6}, "structure": {"cell": {"a": 6.209}, "sites": [["Au", "3c", 0, 0.5, 0.5], ["Nb", "1b", 0.5, 0.5, 0.5], ["Te", "4e", 0.2462, 0.2462, 0.2462]], "relaxed_in": "r²SCAN+rVV10", "starting_structure": "a calculated one from the Alexandria database"}, "ground_state": {"method": "r²SCAN+rVV10", "program": "dft", "energy_above_hull_meV_per_atom": 1, "magnetic_order": "none"}, "notes_on_the_results": {"notes": ["Every transition is moved up by 0.42 eV, which makes the least direct gap 1.77 eV, as in HSE06. The band gap in HSE06 is 1.57 eV, and without phonons nothing is absorbed between the two.", "The transition across r²SCAN+rVV10's least direct gap, at a point near k = (0.5, 0.5, 0.26), is forbidden or nearly so: its Kane energy 2|p|²/m is under 0.01 eV. The first transition at that point whose mean Kane energy is 1 eV or more lies 0.51 eV higher.", "Up to 9 eV, the mean ε₂, smoothed, has peaks of 20 at 2.6 eV, 13 at 4.4 eV, 6.8 at 5.7 eV and 7.7 at 7.6 eV.", "Light of 589 nm lies above the direct gap, so the index there is the real part of a complex one, which we haven't tested and which can change fast with the wavelength. The index doesn't rise from 656 nm to 486, where it is 4.29 and 4.19, so it has no Abbe number.", "Sunlight (AM1.5G) offers 26.4 mA/cm² above the band gap of 1.57 eV, of which a film 500 nm thick on a mirror, with no reflection at its front, absorbs 16.9 by direct transitions. With only the radiative loss of a perfect absorber with that gap, a film's efficiency would be 19.6%.", "Spin–orbit coupling, which is left out, narrows the band gap by 0.11 eV, but hardly changes the least direct one."]}, "run_times": {"this_property": ["HSE06 single point with band energies (8 atoms, 54 k-points, bands at 5 k-points): 47 s on 16 vCPUs (AMD EPYC).", "r²SCAN+rVV10 single point with independent-particle optics, 2 runs (8 atoms, 5×5×5 k-mesh): 59 s (1 k-point for the optics, 19 empty bands) and 1.8 min (48 empty bands) on 4 vCPUs.", "Together these used 24 vCPU-minutes."]}}